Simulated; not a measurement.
{"formula": "SrAs", "space_group": "P-62m", "property": "lattice thermal conductivity", "of": {"temperature_K": 300}, "method": {"name": "the phonons' Boltzmann equation with three-phonon, four-phonon and isotope scattering, and wave-like tunnelling between branches, on forces from r²SCAN+rVV10", "program": "The DFT code, phono3py 4.13 and FourPhonon 1.3, with our own scripts for the force constants", "known_error": "In our test of r²SCAN near 300 K on 44 crystals that are bonded in three dimensions, it lay typically 13% above single crystals' measured values and 50% above polycrystals', and one in ten was off by a factor of 2."}, "notes": ["The conductivity is a mean over directions, for the perfect lattice as it is at 0 K, whether or not that survives to this temperature.", "The force constants were fitted to the forces in 90 randomly displaced supercells, with Born charges found by perturbation theory with r²SCAN.", "The strongest bonds set the cubic forces' share, which says little of a loosely held atom.", "The carriers' medians are weighted by the heat that each mode carries, and that of the free path needn't be the product of the other two. These medians follow whichever modes still carry the heat, so more scattering can raise them.", "Branches are counted from the lowest at each wavevector.", "The phonons' mesh has 891 wavevectors, and a listed mode's share of the heat is that of all its equivalent wavevectors together. The modes nearest Γ also stand for the longer waves that the mesh misses, so their shares, and those of the lowest frequencies, depend on the mesh.", "Tunnelling between branches is in the conductivity, and is left out of the shares of the heat and of the medians.", "The grains' walls are taken to scatter every phonon. The values by axis within one grain have the bulk crystal's tunnelling.", "An element's sites are numbered in the order in which the structure lists them.", "Wavevectors q are in the reciprocal axes of the conventional cell."], "caution": "The crystal's structure or ground state is in some doubt; see the notes after the results.", "values": {"conductivity_W_per_m_K": 4.5, "conductivity_by_axis_W_per_m_K": {"a": 4.4, "b": 4.4, "c": 4.5}, "isotopically_pure_conductivity_W_per_m_K": 4.5, "conductivity_in_100_nm_grains_W_per_m_K": 3.1, "conductivity_by_axis_within_one_100_nm_grain_W_per_m_K": {"a": 3.0, "b": 3.0, "c": 3.4}, "frequency_below_which_heat_is_carried_in_100_nm_grains_cm-1": {"50%": 71, "90%": 127}, "percent_of_heat_by_the_lowest_three_branches_in_100_nm_grains": 48, "lattice_thermal_diffusivity_mm2_per_s": 3.4, "isochoric_heat_capacity_MJ_per_m3_K": 1.31, "heat_carriers": {"median_free_path_nm": 27, "median_speed_km_per_s": 2.2, "median_lifetime_ps": 12, "percent_of_heat_capacity_that_carries_half_the_heat": 2.7}, "frequency_below_which_heat_is_carried_cm-1": {"50%": 60, "90%": 117}, "percent_of_heat_by_frequency_cm-1": {"0 to 20": 10, "20 to 40": 21, "40 to 60": 19, "60 to 80": 19, "80 to 100": 12, "100 to 120": 9, "120 to 140": 6, "over 140": 3}, "percent_of_heat_by_branch": {"1": 23, "2": 11, "3": 25, "4": 4, "5": 3, "6": 5, "7 to 36": 27}, "modes_that_carry_the_most_heat": [{"branch": 3, "at": "q = (1/9, 0, 0)", "equivalent_wavevectors": 6, "frequency_cm-1": 22, "speed_km_per_s": 4.2, "lifetime_ps": 84, "percent_of_heat": 4.7}, {"branch": 1, "at": "q = (1/9, 0, 1/11)", "equivalent_wavevectors": 12, "frequency_cm-1": 17, "speed_km_per_s": 2.4, "lifetime_ps": 150, "percent_of_heat": 4.6}, {"branch": 1, "at": "q = (1/9, 0, 0)", "equivalent_wavevectors": 6, "frequency_cm-1": 12, "speed_km_per_s": 2.3, "lifetime_ps": 160, "percent_of_heat": 2.8}, {"branch": 3, "at": "q = (0, 0, 1/11)", "equivalent_wavevectors": 2, "frequency_cm-1": 21, "speed_km_per_s": 4.2, "lifetime_ps": 120, "percent_of_heat": 2.4}, {"branch": 3, "at": "q = (1/9, 0, 1/11)", "equivalent_wavevectors": 12, "frequency_cm-1": 30, "speed_km_per_s": 4.2, "lifetime_ps": 18, "percent_of_heat": 1.8}, {"branch": 3, "at": "q = (1/9, 1/9, 0)", "equivalent_wavevectors": 6, "frequency_cm-1": 38, "speed_km_per_s": 4.1, "lifetime_ps": 33, "percent_of_heat": 1.4}, {"branch": 3, "at": "q = (2/9, 1/9, 1/11)", "equivalent_wavevectors": 24, "frequency_cm-1": 60, "speed_km_per_s": 3.8, "lifetime_ps": 12, "percent_of_heat": 1.3}, {"branch": 3, "at": "q = (2/9, 1/9, 0)", "equivalent_wavevectors": 12, "frequency_cm-1": 56, "speed_km_per_s": 3.9, "lifetime_ps": 20, "percent_of_heat": 1.2}], "heat_capacity_weighted_anharmonic_linewidth_percent_of_frequency": 1.2, "cubic_forces_at_classical_thermal_displacements_percent_of_harmonic": 21, "four_phonon_percent_of_heat_carrying_phonons_scattering": 7, "tunnelling_percent_of_conductivity": 5}, "structure": {"cell": {"a": 8.268, "c": 6.188}, "sites": [["Sr", "3f", 0.3116, 0, 0], ["Sr", "3g", 0.646, 0, 0.5], ["As", "2e", 0, 0, 0.298], ["As", "4h", "1/3", "2/3", 0.2076]], "relaxed_in": "r²SCAN+rVV10", "starting_structure": "a calculated one from the Materials Project"}, "ground_state": {"method": "r²SCAN+rVV10", "program": "dft", "energy_above_hull_meV_per_atom": 0, "magnetic_order": "none"}, "notes_on_the_results": {"notes": ["The conductivity would be 8% higher without four-phonon scattering, and 1% higher in the relaxation-time approximation.", "Our own correction for the longest sound waves, which phono3py's mesh samples poorly, gives 8% of the conductivity.", "Tunnelling isn't calculated again for the mean values without four-phonon scattering, with one isotope of each element and in grains, but is held at 0.21 W/(m K).", "By the fitted force constants, the lowest optical mode at Γ is 91 cm⁻¹, moving the atoms mostly along c, with 100% of its kinetic energy on As (100% on As2); and the lowest mode of the waves that double the cell, at M, is 55 cm⁻¹, moving the atoms mostly perpendicular to c, with 52% of its kinetic energy on Sr (26% on Sr2 and 26% on Sr1) and 48% on As (46% on As2).", "A separate calculation of its harmonic spectrum, by frozen waves, found no imaginary mode at its own wavevectors.", "The remaining notes are on the crystal's structure and ground state.", "In r²SCAN+rVV10, a gap as narrow as this crystal's is often half the real one, or less."]}, "run_times": {"this_property": ["Drawing of randomly displaced supercells: 1 s on 4 vCPUs (AMD EPYC).", "r²SCAN+rVV10 single point, 94 runs: from 19 s (36 atoms, 18 k-points) to 2.0 min (60 atoms, 36 k-points) on 16 vCPUs, summing to 70 min.", "r²SCAN DFPT permittivity and Born charges with their ground state (12 atoms, 80 k-points, 252-point k-mesh for the density and further k-points of its own for the field's response): 86 s on 16 vCPUs (AMD EPYC).", "phono3py and FourPhonon, phonon Boltzmann transport with three-phonon scattering and randomly sampled four-phonon processes, after a fit of force constants to given forces (12 atoms, 891 three-phonon q-points): 4.2 min on 16 vCPUs (Intel Xeon).", "Together these used 20 vCPU-hours."]}}